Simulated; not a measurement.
{"formula": "AgGaS2", "space_group": "I-42d", "property": "point defect", "of": {"defect": "Si on Ga's site"}, "method": {"name": "HSE06 supercell at one k-point, with the atoms held where r²SCAN left them after a search in PBEsol, and corrected for its size", "program": "VASP 6.6.1, with our DFT code for the band gap and the permittivities, and pydefect 0.10.1 for the correction", "known_error": "Twenty donors' levels were 0.13 eV from measured ones on average, but the eight deeper than 0.1 eV were 0.3 off and the worst 1.2."}, "notes": ["Charges from +1 to −1 were calculated, in a supercell of 48 atoms whose images lie 10.5 Å apart. There, at one mean-value k-point, away from Γ, VASP relaxed nine defect structures with PBEsol, and then, with r²SCAN, the best at each charge that the defect held. A relaxation stops, often at its first step in the second functional, once it is predicted to gain under 4 meV more in the first or 8 meV in the second, and that gain is counted. One that runs out of steps may have up to 50 meV left. The size correction (after Kumagai and Oba) uses a static permittivity of 9.0 to 9.1 by axis.", "Only the nearest neighbours are listed, so longer bonds may be left out.", "A shallow level's depth isn't the hybrid's own, since the model takes its mass and permittivity from the study in r²SCAN.", "The remaining notes are on the crystal's structure and ground state.", "r²SCAN puts Cu's and Ag's filled d levels too high, so such a compound's gap is typically 0.6 to 1.1 eV too narrow, and can close."], "caution": "Some of these results are doubtful; see the notes after them.", "values": {"host_band_gap_eV": 2.25, "stable_charges": [1, 0], "transition_levels": [{"charges": "+1/0", "above_valence_band_eV": 2.22, "below_conduction_band_eV": 0.03, "kind": "shallow donor"}]}, "structure": {"cell": {"a": 5.756, "c": 10.391}, "sites": [["Ag", "4a", 0, 0, 0], ["Ga", "4b", 0, 0, 0.5], ["S", "8d", 0.2893, 0.25, 0.125]], "relaxed_in": "r²SCAN", "starting_structure": "a measured one from the Crystallography Open Database"}, "ground_state": {"method": "r²SCAN", "program": "our DFT code", "energy_above_hull_meV_per_atom": 0, "magnetic_order": "none"}, "notes_on_the_results": {"notes": ["VASP then ran HSE06 on three of the defect's structures and on the perfect cell, with the atoms held. Those are the states that were stable in r²SCAN or might become so, and the hybrid hasn't tested any other charge. The valence-band top is the perfect cell's highest level, moved by r²SCAN's step from its k-point to the true top, and the gap of 2.2 eV is HSE06's by our DFT code.", "As the Fermi level rises through the gap, the defect's charge goes from +1 to 0. (+1/0) is shallow: no deeper state of its electron was found, and a hydrogen-like model with a calculated band mass of 0.19 free-electron masses binds it by roughly 0.032 eV. No negative state was found to be stable in the gap (though the crossing (+1/−1) lies only 0.34 eV inside the conduction band).", "Counting from the valence-band top, the study from r²SCAN's energies, in the same gap, has (+1/0) shallow, about 0.032 eV from the conduction-band bottom by a hydrogen-like model.", "At a charge of +1, it has 4 S at 2.15 Å, where Ga had 4 S at 2.29 Å.", "In HSE06 some of the charge is in a band at a charge of 0, so that state is left out.", "These further numbers aren't settled. A state at a charge of 0 isn't counted, since some of the charge is in a band. If it is counted, then by HSE06's own states, at +1, 0 and −1, (+1/0) lies 0.53 eV inside the conduction band. The energy of so spread an electron depends on the cell. At its one k-point, the perfect crystal's lowest empty level lies 0.94 eV above the conduction-band bottom, and the electron gains up to 0.13 eV by exchange with itself."]}, "run_times": {"this_property": ["Our DFT code, r²SCAN single point (8 atoms, 75 k-points): 6 s on 4 vCPUs (AMD EPYC).", "Our DFT code, HSE06 single point with band energies (8 atoms, 75 k-points, bands at 1 k-point): 32 s on 16 vCPUs (AMD EPYC).", "Our DFT code, r²SCAN single point with band energies (8 atoms, 5×5×5 k-mesh, bands at 4 k-points): 8 s on 4 vCPUs (AMD EPYC).", "Our DFT code, r²SCAN DFPT Γ-point phonons, permittivity and Born charges with their ground state (8 atoms, 5×5×5 k-mesh, further k-points of its own for the field's response): 34 s on 16 vCPUs (AMD EPYC).", "pydefect, finite-size charge corrections, 14 runs: 2 to 3 s each on 4 vCPUs, summing to 32 s.", "Its runs, timed or not, include those on the perfect crystal, and the semilocal search for the defect's structures."]}}